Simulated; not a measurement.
{"formula": "CdGeAs2", "space_group": "I-42d", "property": "relaxed structure and ground state", "method": {"name": "PBE0", "program": "dft", "in_general": "The crystal is relaxed with density functional theory in a plane-wave PAW code, using PBE0, a hybrid functional with a quarter of exact exchange, with spin. DFT starts from a learned potential's guess (PET-MAD or PET-OMat) where that lies near the starting structure, and from the starting structure too where the guess goes far. A few collinear magnetic orders are tried wherever a moment survives, and the relaxation keeps the starting symmetry unless such an order lowers it. All this is at 0 K, for perfectly ordered crystals, without zero-point energy, spin–orbit coupling, a Hubbard U or long-range dispersion forces. Here r²SCAN relaxes each crystal first and searches its magnetic orders. PBE0 then relaxes it again on a coarser k-mesh, and its energy is corrected to the usual mesh by the change that r²SCAN shows between the two. In HSE06, where we tested it, that leaves an error of about 2 meV per atom in an insulator, and up to 20 in a metal. Where both functionals give a crystal no moments and a gap of over 0.15 eV, and r²SCAN shows that the coarser mesh displaces its structure, that is corrected in the same way.", "caveats": ["PBE0 is meant for wide gaps. In our tests, those that it put under 5 eV were 0.5 eV too wide on average, though ZnO's and AgCl's were a little too narrow."]}, "values": {"volume_Å3_per_atom": 25.25, "density_g_per_cm3": 5.51, "formation_energy_eV_per_atom": -0.145, "band_gap_eV": 1.0, "least_direct_gap_eV": 1.0, "magnetic_order": "none"}, "structure": {"cell": {"a": 5.978, "c": 11.306}, "sites": [["Cd", "4a", 0, 0, 0], ["Ge", "4b", 0, 0, 0.5], ["As", "8d", 0.2795, 0.25, 0.125]], "relaxed_in": "PBE0", "starting_structure": "a calculated one from the Materials Project", "before_relaxation": {"space_group": "I-42d", "cell": {"a": 5.978, "c": 11.329}, "sites": [["Cd", "4a", 0, 0, 0], ["Ge", "4b", 0, 0, 0.5], ["As", "8d", 0.2788, 0.25, 0.125]]}}, "notes_on_the_results": {"notes": ["Relaxed CdGeAs₂: space group I-42d, 8 atoms in the primitive cell, 25.25 Å³ per atom, 5.51 g/cm³", "Neighbours: Cd has 4 As at 2.65 Å [CdAs₄ tetrahedron, angles 107 to 116°]. Ge has 4 As at 2.44 Å [GeAs₄ tetrahedron]. As has 2 Ge at 2.44 Å and 2 Cd at 2.65 Å.", "Formation energy: −0.145 eV per atom, from hcp Cd (space group P6_3/mmc), Ge (space group Fd-3m) and grey As (space group R-3m).", "Magnetism: no moments.", "r²SCAN had relaxed the crystal to 25.26 Å³ per atom.", "Band gap (PBE0): 1.00 eV, direct, at Γ. On this structure r²SCAN's gap is 0.12 eV, and direct. PBE0 is meant for wide gaps. In our tests, those that it put under 5 eV were 0.5 eV too wide on average, though ZnO's and AgCl's were a little too narrow."]}, "run_times": {"this_calculation": ["r²SCAN single point, 7 runs (8 atoms): from 4 s (75 k-points) to 28 s (75 k-points, spin-polarised) on 4 vCPUs, summing to 86 s.", "r²SCAN relaxation (8 atoms, 200 k-points, 4 steps): 80 s on 4 vCPUs (Intel Xeon).", "PBE0 relaxation (8 atoms, 75 k-points, 3 steps): 1.9 min on 16 vCPUs (AMD EPYC).", "r²SCAN single point with band energies, 4 runs (8 atoms, 147 k-points): from 7 s (bands at 3 k-points) to 17 s (bands at 70 k-points) on 4 vCPUs (AMD EPYC), summing to 38 s.", "PBE0 single point (8 atoms, 75 k-points): 53 s on 16 vCPUs (Intel Xeon).", "Together these used 58 vCPU-minutes."]}}